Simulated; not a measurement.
{"title": "A matched pair for the selective deposition of Ni: NiCp₂, with no inhibitor, on Cu(111) and on SiOCH", "precursor": "NiCp₂ [bis(cyclopentadienyl)nickel]", "co-reactant": "H₂ [hydrogen]", "series": ["Selective deposition: each precursor, with no inhibitor, on two surfaces. The first is bare Cu(111), and the second is methylated amorphous SiO₂ (a model of SiOCH), with 2.8 Si–CH₃ and 1.4 OH per nm²"], "method": "Plane-wave PAW DFT, on periodic slabs. Learned potentials quenched any glass and proposed the poses and paths, and r²SCAN+rVV10 refined the lowest, so it gives the structures, bond lengths and charges. The other functionals' energies are single points on those structures, with hybrids only where the slab has a gap. A lower pose or path may exist, and only a few sorts of first reaction were searched.", "known_errors": "Such calculations failed our test of whether they predict a measured selectivity. A kinetic rule, which we fixed beforehand, turned their energies into a call of growth on one surface, on the other, or with no selectivity. It was right for 22 of 50 published cases (44%), where always saying “no selectivity” is right for 25. Of the 25 selective cases it got 6 and had 3 backwards, and it called 9 of the other 25 selective. Where all the functionals agreed it was right for 19 of 38. On 24 further cases it got 11, as does that same guess. This tests the slabs, the energies and that rule together, and says nothing of any one energy's accuracy. The simpler comparisons of rates that are given here weren't tested themselves, and neither they nor the methods' agreement should be read as a forecast of whether or where a film grows. Each surface is one small, ideal patch, which is taken to stay as it is. A rate is that of the most reactive site that was found, however scarce, so a face with few such sites can seem as reactive as one with many. Steps, grain boundaries, dirt, later reactions, the precursor's decomposition in the gas and the growth of nuclei are left out, so a ratio of first steps' rates isn't a film's selectivity. This method's transition states missed our check against measurements: r²SCAN+rVV10 put 18 of 19, mostly of small molecules on silicon and metals, lower against the gas than experiments do, and was off by 0.38 eV on average (76% of their mean size, or 3.7 decades in a rate at 250 °C), and rev-vdW-DF2 by 0.30 eV (59%). A second check judged r²SCAN+rVV10's mean errors by pass marks that we fixed beforehand. Its measurements are mostly of small molecules, and its desorptions mostly of weakly bound ones, near 200 K. The 55 free-energy barriers to desorption from metals were 22% off, mostly too high, which passes, but is no better than guessing one value for all (rev-vdW-DF2 was 30% off, mostly too low, and misses). Without Au and Ag r²SCAN+rVV10's error is 32%, which would miss. The 31 on bare oxides and graphite were 18% off, which passes (rev-vdW-DF2 was 29% off, and misses). The 20 prefactors of desorption were 1.5 decades off, mostly too high, which only just passes, but is no better than guessing one value for all. The 16 free-energy barriers to a first reaction on metals were 26% off, mostly too low, which misses (rev-vdW-DF2 was 26% off, mostly too low, and misses). The 14 free-energy barriers to a layer's decomposition on metals were 51% off, mostly too high, which misses, and is no better than guessing one value for all (rev-vdW-DF2 was 50% off, and misses). The worst was four times too high, in a perfect layer that left its fragments no free site, and 3 more layers gave no value. The 10 chances that a precursor reacts at a collision were 4.2 decades off, too high in 8, which misses, and is no better than guessing one value for all (rev-vdW-DF2 was 4.0 decades off, too high in 8, and misses). About half of those references are our estimates from the dose that saturates a face, whereas the calculation is for its best site. The 12 chances that H₂ or CH₄ reacts at a collision with a metal were 1.6 decades off, too high in 12, which passes (rev-vdW-DF2 was 1.0 decades off, too high in 10, and passes). The 43 full layers' densities were 27% off, which misses. On metals the outcome was right for 42 of 43 molecules that react on heating, and 18 of 27 that leave whole, which misses. Another 5 of its slowest cases hadn't ended. No rate was checked for a precursor of Mo, Ru or Hf, on a native oxide, or for any precursor on a layer. The SiOCH slab may not be in its lowest form. ", "definitions": "Energies are electronic ones, in eV, with no zero-point term. A binding energy, a top and a reaction energy count from the surface and the molecule apart, and are negative where they lie lower. A reaction's top is its highest saddle, or what stands in for one, and its products may lie higher still. Its barrier is that top above the whole molecule's bound state, as it's given. No barrier was searched between that state and the gas or a path's start, so the desorption barrier is taken as the binding's size. A reaction's values are those of the site where its path was followed, and its product may lie lower at another. A table of the fastest reaction's rates takes each method's own fastest at each temperature. A star marks what is bound to the surface, and ·H a molecule or ligand that has taken up a hydrogen.", "rates": {"about": "Rates are by transition-state theory, from each named method's energies on r²SCAN+rVV10's structures, with a value for each temperature. The spread is the range of the methods' logarithms. rev-vdW-DF2 and optB88-vdW are close kin, so their agreement shows little. Gases are ideal, with their translation, rigid rotation, symmetry number and spin. Calculated vibrations are r²SCAN+rVV10's harmonic ones, of the whole molecule and of the surface's light atoms that it engages. A small imaginary one counts as real, and any under 50 cm⁻¹ is raised to that. Estimated vibrations come from a rule of ours, which turns a gas's rigid motions into soft vibrations and is fitted to calculated ones, so their prefactors are only typical ones. On 919 calculated states, most of them outside that fit, it misses the free energy's thermal part by 12% on average (about 13-fold in a rate at 280 °C), and by far more with bulky ligands, so it's shifted to match a like calculated state where there is one. Every site is taken to cover 0.2 nm², to match the calculated one, to ignore its neighbours and to trap each molecule that strikes it while it's empty. Desorption follows from that by detailed balance. “At once” marks a constant over kT/h, about 10¹³ s⁻¹, where this theory fails and no spread is given. A reaction's rate is how fast an unreacted site is converted for good, if that were its only reaction. A product can fall back until its by-product leaves, or until a further step uses it up, which is assumed to take a second. Only the time that a site spends unreacted is counted, so a rate can exceed that step's. An H atom that splits off an arriving molecule on a metal is assumed not to return. The rate includes the wait for a molecule, so it can't exceed the collisions, and methods that all reach that limit may still differ on the barrier. Tunnelling, other conformers and a weakly bound molecule's free gliding are left out, so the spread isn't the whole error. These are single steps on an ideal face, and not rates of growth.", "celsius": [150, 250, 350], "pressures_Pa": {"precursor": 10, "co-reactant": 100}}, "surfaces": {"Cu(111)": {"is": "bare Cu(111)", "work_function_eV": {"r²SCAN+rVV10": 4.93}}, "SiOCH": {"is": "methylated amorphous SiO₂ (a model of SiOCH), with 2.8 Si–CH₃ and 1.4 OH per nm²", "note": "This is one patch of 1.5 nm² of one glass, whose sites differ from each other and from other patches'. It has strained small rings, and hollows about 5 Å deep. Its methyls are all on top, where a real low-k film also has them inside, and often pores.", "slab's_band_edges_from_the_vacuum_eV": {"r²SCAN+rVV10": {"highest_filled": -7.73, "lowest_empty": -1.43}, "HSE06-D3(BJ)": {"highest_filled": -8.57, "lowest_empty": -1.24}}}}, "precursor_on_the_clean_surfaces": {"SiOCH": {"cell": "1.45 nm², 109 atoms before the gas, 1×1 k-points and 540 eV", "whole_molecule": {"held_by": "no bond or hydrogen bond, going by distances", "shortest_distances_Å": {"its Ni to the face's H": 2.75}, "bader_charge_of_the_bound_molecule_e": 0.03, "binding_energy_eV": {"r²SCAN+rVV10": -0.64, "rev-vdW-DF2": -0.55, "optB88-vdW": -0.79, "HSE06-D3(BJ)": -0.7, "ωB97M-V": -0.69, "spread": "0.24 eV (38%)"}, "vibrations": "calculated", "desorption": {"log10_prefactor_per_second_at_250_C": 16.4, "log10_rate_constant_per_second": {"r²SCAN+rVV10": [10.2, 11.4, 12.2], "rev-vdW-DF2": [11.3, 12.3, 12.9], "optB88-vdW": [8.4, 9.9, 11.0], "HSE06-D3(BJ)": [9.5, 10.8, 11.7], "ωB97M-V": [9.6, 10.9, 11.8], "spread": [2.9, 2.4, 1.9]}}}, "fastest_reaction_by_r²SCAN+rVV10_at_250_C": {"equation": "O–H* + NiCp₂ → O–Ni(C₅H₅)* + CpH", "sort": "exchange of its C₅H₅ with the face's O–H", "lengths_at_its_top_Å": {"O–H, parting": 1.34, "H–C, forming": 1.3, "Ni–O, forming": 1.97}, "barrier_eV": {"r²SCAN+rVV10": 0.88, "rev-vdW-DF2": 0.88, "optB88-vdW": 0.83, "HSE06-D3(BJ)": 0.89, "ωB97M-V": 1.01, "spread": "0.18 eV (20%)"}, "reaction_energy_with_the_by_product_in_the_gas_eV": {"r²SCAN+rVV10": 0.47, "rev-vdW-DF2": 0.4, "optB88-vdW": 0.21, "HSE06-D3(BJ)": 0.28, "ωB97M-V": 0.31, "spread": "0.26 eV (55%)"}, "the_same_with_the_product_settled_to_a_lower_form_which_the_rates_do_not_use_eV": {"r²SCAN+rVV10": 0.35, "rev-vdW-DF2": 0.29, "optB88-vdW": 0.05, "HSE06-D3(BJ)": 0.14, "ωB97M-V": 0.16, "spread": "0.30 eV (86%)"}, "desorption_barrier_of_the_by_product_eV": {"r²SCAN+rVV10": 0.68, "rev-vdW-DF2": 0.53, "optB88-vdW": 0.71, "HSE06-D3(BJ)": 0.58, "ωB97M-V": 0.62, "spread": "0.18 eV (26%)"}, "vibrations": "calculated", "log10_prefactor_per_second_at_250_C": 11.9}}}, "co_reactant_on_the_clean_surface": {"Cu(111)": {"cell": "0.88 nm², 64 atoms before the gas, 4×4 k-points and 510 eV", "whole_molecule": {"held_by": "no bond or hydrogen bond, going by distances", "shortest_distances_Å": {"its H to the face's Cu": 2.99}, "bader_charge_of_the_bound_molecule_e": -0.01, "binding_energy_eV": {"r²SCAN+rVV10": -0.04, "rev-vdW-DF2": -0.04, "optB88-vdW": -0.06, "spread": "0.02 eV"}, "vibrations": "calculated", "desorption": {"log10_prefactor_per_second_at_250_C": 11.4, "log10_rate_constant_per_second": {"r²SCAN+rVV10": [11.9, 11.8, 11.7], "rev-vdW-DF2": [12.0, 11.9, 11.8], "optB88-vdW": [11.8, 11.7, 11.6], "spread": [0.2, 0.2, 0.2]}}}, "fastest_reaction_by_r²SCAN+rVV10_at_250_C": {"equation": "H₂ → H* + H*", "doubts": ["Some of these results are doubtful; see the notes after them."], "sort": "scission of its H–H bond", "lengths_at_its_top_Å": {"H–H, parting": 0.91}, "bader_charge_of_the_gas's_atoms_at_its_end_e": -0.6, "barrier_eV": {"r²SCAN+rVV10": 0.37, "rev-vdW-DF2": 0.57, "optB88-vdW": 0.68, "spread": "0.31 eV (84%)"}, "top_eV": {"r²SCAN+rVV10": 0.33, "rev-vdW-DF2": 0.53, "optB88-vdW": 0.62, "spread": "0.29 eV (88%)"}, "reaction_energy_eV": {"r²SCAN+rVV10": -0.73, "rev-vdW-DF2": -0.38, "optB88-vdW": -0.28, "spread": "0.45 eV (62%)"}, "vibrations": "calculated", "log10_prefactor_per_second_at_250_C": 9.6, "notes_on_the_results": {"doubts": ["By r²SCAN+rVV10 at 250 °C its H could return within a second, so its rate holds only if that H is carried off.", "Its reaction energy is that of a lower form of the product, to which no way was calculated."]}}, "log10_rate_of_the_fastest_reaction_per_site_per_second": {"r²SCAN+rVV10": [0.7, 1.4, 1.8], "rev-vdW-DF2": [-1.7, -0.6, 0.2], "optB88-vdW": [-2.8, -1.5, -0.6], "spread": [3.5, 2.9, 2.4]}}}, "run_times": {"about": "Measured hours of all the calculations that this pair draws on, most of which other records share. A card is a GPU.", "programs": ["dft", "dft", "PET-MAD-S 1.6.0", "dft-python", "simple-dftd3 1.7"], "r²SCAN+rVV10": {"core_hours": 810.98}, "rev-vdW-DF2": {"core_hours": 53.85}, "optB88-vdW": {"core_hours": 51.65}, "HSE06-D3(BJ)": {"core_hours": 10.17}, "ωB97M-V": {"core_hours": 61.66, "card_hours": 0.01}, "searches, and other runs": {"core_hours": 132.82, "card_hours": 0.05}}}